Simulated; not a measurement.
{"material": "amorphous SiO₂/largely crystalline HfO₂ with an oxide layer of Ta", "family": "dipole layers between amorphous silica and largely crystalline hafnia", "design": {"dopant": "Ta", "codopant": null, "share": 50}, "added_cations_1e14_per_cm2": {"Ta": 7.26}, "method": "Learned potentials made this structure. NEP89 quenched the two films, and PET-MAD relaxed them, and then, with every mass set to 25 u, melted the middle of the stack at 5000 K, held it at 3200 K for 4.5 ps, cooled it to 1400 K in 9 ps and then to 100 K, and relaxed it. r²SCAN at 500 eV (PAW, Γ point, dipole correction) then relaxed it for up to 12 steps, towards 0.12 eV/Å. Atoms tagged 0 stayed where the potentials put them, and those tagged 2 moved as one body. The undoped stacks' and crystalline oxides' values were calculated beforehand in the DFT code, with the same PAW files. A threshold shift is the vacuum step of a blank, which is the same stack with a layer of HfO₂, less this stack's.", "check_against_measurements": "This method missed its check: for six elements, differences between mean shifts were 0.32 V off, where 0.25 was allowed and predicting no change gives 0.44. That supports a large change's direction, and not its size. The other quantities are unchecked.", "limits": "There is no silicon channel, gate metal or fixed charge, and the layer was put at the interface by hand. The potentials have no explicit long-range electrostatics. PET-MAD's energies favour large dipoles more than r²SCAN's do, so it probably exaggerates differences between layers. The slab's free faces can set its gap. The melt's height is fixed by an assumed volume for each oxide, which the added thickness mostly repeats.", "note": "This is one small glass. Its step scatters from glass to glass by 0.6 to 1.2 V, depending on the layer, so only the mean of many is a prediction. A state's shares are as the DFT code divides it among the atoms, and another division would give other shares.", "zero_of_the_shifts": "The blank only adds HfO₂ to HfO₂, which should shift nothing, yet its vacuum step lies 0.26 ± 0.05 V from that of the stack with no layer, for an unknown cause. So the zero of these shifts is unsure by about that much, and those from the blank were mostly more negative than the measured ones. This layer's mean shift is negative from the blank and positive from the stack with no layer, so the calculation doesn't show which way it moves a threshold.", "threshold_shift_of_all_cells_V": {"mean": -0.119, "standard_error": 0.067, "cells": 127, "mean_from_the_stack_with_no_layer": 0.142}, "r2SCAN": {"vacuum_step_hafnia_less_silica_eV": -1.906, "slab_gap_eV": 3.72, "highest_filled_state_shares": {"O": 0.94, "Si": 0.0, "Hf": 0.05, "Ta": 0.01}, "lowest_empty_state_shares": {"O": 0.34, "Si": 0.0, "Hf": 0.06, "Ta": 0.6}, "threshold_shift_V": 0.01, "largest_force_left_eV_per_angstrom": 0.119, "dopants": {"Ta": {"effective_coordination_number": 5.28, "oxygen_bond_angstrom": 1.959, "share_of_its_oxygens_on_Si": 0.29, "share_of_its_oxygens_on_Hf": 0.6}}, "Si_O_Si_bridges": 43, "oxygens_on_one_Si": 10, "O_O_bonds": 0}, "structure_from_the_learned_potentials": {"cell_angstrom": [10.5, 10.5, 30.0], "elements": "O O O O Si Si O Si Si Si Si O O Si O O O O Si O O O Si O O O Si Si O Si Si Si Si O O O O Si O O O Si O Si O O O O Si O O O O O O Si Si O Si O O O O O Si O O O O Si O O Hf O O O O O O O O O O O O O O Hf O Hf O Hf O O Hf O O O O O Hf Hf O Hf O O O O O Hf O Hf Hf Hf O Hf O Hf O Hf O O O O O O Hf Hf Hf O Hf O O O Hf Hf Hf O O O O Hf Hf O Ta O O O Ta Ta O O Ta O O O O O O Ta O O Ta O O Ta O O Ta O O O", "tags": "1110011010111111010010010010010001010111011110111000001101001110101001011121111211222112221122121211212122222221122212121212111222121121211211121111111111111111111111111111", "positions_angstrom": [[1.505, 3.165, 10.866], [8.178, 8.185, 14.075], [8.638, 0.285, 14.346], [1.158, 9.436, 7.491], [10.282, 9.322, 8.297], [6.155, 5.621, 12.773], [2.157, 2.016, 13.188], [3.871, 9.848, 6.805], [1.69, 1.728, 11.647], [7.702, 5.45, 6.757], [3.815, 0.252, 9.745], [3.389, 7.32, 10.438], [1.35, 5.853, 11.204], [8.109, 9.621, 13.338], [3.885, 9.578, 13.245], [9.613, 3.666, 12.826], [6.388, 6.367, 6.558], [3.051, 7.674, 18.962], [8.786, 3.986, 9.15], [4.925, 8.612, 6.635], [10.244, 4.582, 9.515], [4.45, 1.598, 9.127], [5.206, 7.167, 7.318], [0.403, 0.729, 11.805], [5.641, 7.363, 8.883], [8.546, 9.056, 5.717], [3.078, 8.399, 14.021], [4.771, 2.083, 7.614], [7.656, 3.997, 6.022], [1.239, 4.61, 10.138], [1.164, 9.407, 5.879], [3.706, 4.853, 8.214], [9.131, 0.048, 6.12], [4.693, 5.086, 9.518], [3.899, 6.18, 7.278], [8.186, 3.356, 10.497], [9.299, 10.493, 7.75], [8.174, 3.69, 12.066], [4.954, 1.482, 12.893], [0.851, 3.839, 14.758], [9.624, 7.906, 7.837], [0.072, 9.682, 11.421], [2.855, 7.139, 13.022], [5.749, 2.804, 13.411], [4.847, 10.146, 10.862], [0.422, 7.996, 5.471], [2.583, 0.778, 10.654], [5.585, 6.592, 11.589], [4.851, 6.613, 10.136], [3.931, 3.467, 7.382], [6.352, 2.299, 7.481], [4.395, 0.877, 6.57], [0.125, 0.099, 5.414], [2.744, 9.601, 5.621], [9.136, 9.428, 12.099], [9.793, 3.868, 14.413], [9.46, 7.758, 6.201], [1.219, 8.539, 11.71], [7.792, 2.586, 6.828], [8.871, 6.288, 5.981], [6.413, 6.216, 14.273], [7.257, 2.607, 12.822], [6.572, 9.891, 12.856], [8.246, 1.367, 5.838], [5.075, 10.397, 12.475], [8.867, 2.793, 8.039], [9.148, 2.706, 15.385], [2.251, 5.004, 8.912], [7.91, 5.144, 8.362], [2.178, 7.213, 11.545], [3.472, 9.816, 8.393], [10.403, 9.516, 9.843], [8.831, 4.095, 17.114], [4.622, 5.715, 16.648], [1.406, 9.46, 24.583], [5.588, 9.39, 20.227], [2.064, 6.87, 16.897], [7.939, 7.721, 19.053], [2.679, 4.344, 18.924], [6.648, 5.962, 24.586], [3.117, 9.436, 20.927], [5.5, 7.33, 18.569], [1.72, 7.709, 22.767], [9.464, 9.465, 24.534], [9.46, 5.969, 24.541], [5.463, 4.572, 18.701], [10.429, 4.815, 18.246], [5.501, 0.712, 24.155], [4.251, 4.219, 22.573], [8.093, 5.965, 23.064], [5.572, 0.75, 18.52], [4.455, 7.687, 20.475], [4.25, 0.712, 22.568], [6.976, 4.214, 22.771], [9.631, 4.304, 20.444], [6.975, 0.713, 22.77], [3.462, 0.921, 15.446], [4.206, 5.972, 24.532], [5.685, 5.989, 20.708], [7.981, 0.305, 19.201], [5.504, 4.213, 24.158], [4.601, 0.741, 20.46], [6.974, 7.714, 22.773], [4.278, 4.255, 20.373], [1.724, 0.712, 22.766], [9.503, 0.713, 22.58], [9.462, 2.463, 24.535], [6.649, 9.464, 24.586], [1.721, 4.216, 22.761], [2.838, 9.461, 23.05], [4.207, 9.464, 24.523], [9.529, 0.548, 20.492], [1.732, 9.504, 19.394], [0.258, 0.711, 24.161], [9.502, 4.216, 22.581], [5.5, 7.713, 24.159], [0.336, 9.318, 20.807], [0.259, 4.212, 24.162], [0.426, 8.006, 18.582], [0.256, 7.71, 24.165], [9.075, 2.145, 17.785], [1.405, 5.958, 24.585], [8.4, 9.393, 21.069], [1.405, 2.465, 24.578], [9.745, 7.432, 16.059], [3.158, 2.483, 20.799], [7.163, 2.155, 19.019], [2.841, 5.963, 23.053], [8.091, 9.464, 23.062], [4.208, 2.464, 24.522], [1.818, 2.424, 18.955], [6.649, 2.463, 24.582], [4.811, 9.313, 17.236], [0.514, 2.96, 20.317], [8.093, 2.463, 23.061], [9.51, 7.785, 20.439], [2.84, 2.465, 23.048], [5.699, 2.465, 20.464], [8.465, 2.374, 20.831], [9.503, 7.71, 22.58], [8.27, 6.018, 20.858], [1.541, 6.031, 18.929], [6.672, 9.334, 18.294], [4.25, 7.712, 22.57], [6.939, 5.972, 19.2], [9.01, 5.096, 15.169], [3.096, 5.961, 20.868], [7.371, 0.142, 16.76], [2.253, 2.55, 15.086], [0.733, 8.417, 16.436], [3.081, 0.699, 19.045], [10.244, 10.096, 16.552], [3.988, 7.393, 17.051], [5.239, 4.255, 12.822], [6.871, 3.11, 17.193], [4.162, 2.481, 17.516], [1.626, 2.184, 16.898], [7.538, 5.722, 17.201], [4.006, 7.914, 15.252], [7.824, 6.948, 15.46], [6.989, 8.134, 16.528], [0.591, 0.685, 19.179], [3.82, 0.446, 17.189], [8.014, 4.227, 19.159], [1.629, 8.726, 14.758], [8.913, 0.856, 16.179], [5.823, 2.99, 15.013], [0.31, 6.076, 20.51], [5.128, 3.807, 16.662], [2.286, 9.647, 17.291], [3.512, 3.792, 15.349], [7.634, 5.194, 12.245]]}, "structure_after_r2SCAN": {"cell_angstrom": [10.5, 10.5, 30.0], "elements": "O O O O Si Si O Si Si Si Si O O Si O O O O Si O O O Si O O O Si Si O Si Si Si Si O O O O Si O O O Si O Si O O O O Si O O O O O O Si Si O Si O O O O O Si O O O O Si O O Hf O O O O O O O O O O O O O O Hf O Hf O Hf O O Hf O O O O O Hf Hf O Hf O O O O O Hf O Hf Hf Hf O Hf O Hf O Hf O O O O O O Hf Hf Hf O Hf O O O Hf Hf Hf O O O O Hf Hf O Ta O O O Ta Ta O O Ta O O O O O O Ta O O Ta O O Ta O O Ta O O O", "tags": "1110011010111111010010010010010001010111011110111000001101001110101001011121111211222112221122121211212122222221122212121212111222121121211211121111111111111111111111111111", "positions_angstrom": [[1.493, 3.076, 10.776], [8.155, 7.963, 13.888], [8.685, 0.065, 14.217], [1.158, 9.436, 7.491], [10.282, 9.322, 8.297], [6.167, 5.485, 12.673], [2.227, 1.946, 13.074], [3.871, 9.848, 6.805], [1.692, 1.651, 11.568], [7.702, 5.45, 6.757], [3.838, 0.228, 9.71], [3.391, 7.26, 10.378], [1.352, 5.764, 11.198], [8.115, 9.428, 13.209], [3.9, 9.46, 13.117], [9.678, 3.526, 12.688], [6.388, 6.367, 6.558], [3.078, 7.431, 18.769], [8.786, 3.986, 9.15], [4.925, 8.612, 6.635], [10.235, 4.572, 9.525], [4.45, 1.598, 9.127], [5.206, 7.167, 7.318], [0.426, 0.641, 11.82], [5.641, 7.363, 8.883], [8.546, 9.056, 5.717], [3.123, 8.268, 13.893], [4.771, 2.083, 7.614], [7.656, 3.997, 6.022], [1.239, 4.553, 10.111], [1.164, 9.407, 5.879], [3.706, 4.853, 8.214], [9.131, 0.048, 6.12], [4.716, 5.056, 9.496], [3.899, 6.18, 7.278], [8.155, 3.287, 10.436], [9.299, 10.493, 7.75], [8.204, 3.586, 12.001], [4.987, 1.356, 12.734], [0.898, 3.699, 14.679], [9.624, 7.906, 7.837], [0.112, 9.6, 11.396], [2.911, 6.991, 12.928], [5.776, 2.667, 13.259], [4.884, 10.046, 10.757], [0.422, 7.996, 5.471], [2.593, 0.694, 10.62], [5.611, 6.525, 11.553], [4.865, 6.581, 10.108], [3.931, 3.467, 7.382], [6.352, 2.299, 7.481], [4.395, 0.877, 6.57], [0.125, 0.099, 5.414], [2.744, 9.601, 5.621], [9.155, 9.282, 11.986], [9.853, 3.669, 14.281], [9.46, 7.758, 6.201], [1.25, 8.45, 11.676], [7.792, 2.586, 6.828], [8.871, 6.288, 5.981], [6.389, 6.008, 14.201], [7.314, 2.488, 12.761], [6.587, 9.744, 12.754], [8.246, 1.367, 5.838], [5.104, 10.267, 12.363], [8.867, 2.793, 8.039], [9.243, 2.47, 15.228], [2.251, 5.004, 8.912], [7.91, 5.144, 8.362], [2.19, 7.122, 11.482], [3.472, 9.816, 8.393], [10.481, 9.521, 9.822], [8.847, 3.862, 16.93], [4.67, 5.539, 16.466], [1.441, 9.197, 24.364], [5.618, 9.151, 20.034], [2.095, 6.639, 16.694], [7.969, 7.479, 18.871], [2.703, 4.079, 18.735], [6.683, 5.699, 24.367], [3.152, 9.183, 20.716], [5.538, 7.104, 18.385], [1.755, 7.447, 22.548], [9.498, 9.202, 24.315], [9.495, 5.706, 24.322], [5.491, 4.345, 18.501], [10.465, 4.528, 18.08], [5.536, 0.449, 23.936], [4.286, 3.956, 22.354], [8.127, 5.702, 22.845], [5.597, 0.525, 18.339], [4.493, 7.44, 20.269], [4.285, 0.449, 22.349], [7.011, 3.951, 22.551], [9.662, 4.047, 20.229], [7.01, 0.45, 22.551], [3.517, 0.748, 15.265], [4.241, 5.709, 24.312], [5.715, 5.737, 20.518], [8.012, 0.06, 19.001], [5.539, 3.951, 23.939], [4.632, 0.496, 20.255], [7.009, 7.451, 22.554], [4.315, 4.0, 20.165], [1.758, 0.449, 22.547], [9.538, 0.451, 22.361], [9.497, 2.2, 24.316], [6.684, 9.201, 24.367], [1.756, 3.953, 22.542], [2.873, 9.198, 22.831], [4.242, 9.202, 24.304], [9.555, 0.311, 20.277], [1.763, 9.258, 19.195], [0.293, 0.449, 23.942], [9.537, 3.953, 22.362], [5.535, 7.45, 23.94], [0.372, 9.068, 20.602], [0.294, 3.95, 23.943], [0.458, 7.75, 18.378], [0.291, 7.448, 23.946], [9.102, 1.923, 17.638], [1.44, 5.696, 24.365], [8.436, 9.138, 20.85], [1.44, 2.203, 24.358], [9.794, 7.184, 15.819], [3.173, 2.228, 20.599], [7.181, 1.915, 18.799], [2.876, 5.701, 22.834], [8.126, 9.201, 22.843], [4.243, 2.202, 24.303], [1.826, 2.167, 18.808], [6.684, 2.2, 24.363], [4.845, 9.102, 17.086], [0.512, 2.664, 20.17], [8.128, 2.2, 22.842], [9.555, 7.54, 20.226], [2.875, 2.202, 22.829], [5.709, 2.238, 20.257], [8.469, 2.122, 20.626], [9.538, 7.448, 22.361], [8.306, 5.768, 20.651], [1.581, 5.767, 18.73], [6.707, 9.11, 18.108], [4.285, 7.449, 22.351], [6.984, 5.744, 19.014], [9.0, 4.862, 15.008], [3.125, 5.713, 20.648], [7.359, -0.026, 16.576], [2.298, 2.392, 14.963], [0.761, 8.174, 16.26], [3.103, 0.455, 18.861], [10.229, 9.826, 16.439], [4.01, 7.203, 16.878], [5.274, 4.106, 12.644], [6.915, 2.895, 16.99], [4.215, 2.254, 17.346], [1.675, 1.907, 16.746], [7.58, 5.513, 17.035], [4.069, 7.774, 15.1], [7.856, 6.736, 15.294], [7.063, 7.94, 16.373], [0.621, 0.43, 18.98], [3.838, 0.238, 17.003], [8.026, 3.988, 18.975], [1.663, 8.574, 14.611], [8.943, 0.626, 16.04], [5.806, 2.831, 14.859], [0.345, 5.817, 20.301], [5.148, 3.624, 16.511], [2.328, 9.404, 17.1], [3.521, 3.658, 15.246], [7.674, 5.095, 12.195]]}, "run_times": ["melt and quench of 2 cells with the learned potential PET-MAD, 64 runs (172 atoms): 2,169 to 5,211 s each on 4 vCPUs (AMD EPYC, Intel Xeon).", "r²SCAN relaxation, 128 runs (172 atoms): 123 to 933 s each on 16 vCPUs (AMD EPYC, Intel Xeon).", "HSE06 single point, 4 runs (172 atoms): 501 to 856 s each on 16 vCPUs (AMD EPYC, Intel Xeon)."]}